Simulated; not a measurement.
{"formula": "CoO", "space_group": "R-3m", "property": "the electronic permittivity and Born charges in a chosen functional, on the same structure", "method": {"name": "the electrons' response, starting from the crystal as relaxed in r²SCAN+U (U = 2.3 eV on Co)", "program": "our DFT code", "settings": {"functional": "hse06"}, "run_in": "HSE06", "as_run": ["Our DFT code calculated the response to a field by perturbation theory in HSE06, on the structure from r²SCAN+U, in its magnetic order."], "by_quantity": ["birefringence: HSE06, on the structure from r²SCAN+U, of the electrons alone, at long wavelengths; in size", "electronic permittivity: HSE06, on the structure from r²SCAN+U", "refractive index: HSE06, on the structure from r²SCAN+U, of the electrons alone, at long wavelengths"], "in_general": "Perturbation theory in the chosen functional, with no U, gives the electrons' response to a uniform field, with local fields and exchange and correlation. The structure and magnetic order stay the ground state's, so a difference between functionals is the electrons' alone. Against about 20 crystals' measurements, the mean permittivity in PBEsol was typically 10% high, in r²SCAN 4% high and in HSE06 2% off, more at narrow gaps. Our DFT code, or in a repeat VASP, gives the permittivity and the Born charges, and our own scripts impose the crystal's symmetry and the charges' sum rule, and take square roots for the indices."}, "values": {"electronic_permittivity_in_HSE06": 4.91, "refractive_index_in_HSE06": 2.216, "birefringence_in_HSE06": 0.012}, "structure": {"cell": {"a": 3.025, "c": 7.321}, "sites": [["Co", "3a", 0, 0, 0], ["O", "3b", 0, 0, 0.5]], "relaxed_in": "r²SCAN+U (U = 2.3 eV on Co)", "starting_structure": "a measured one from the Crystallography Open Database"}, "notes_on_the_results": {"notes": ["Our DFT code calculated the response to a field by perturbation theory in HSE06, on the structure from r²SCAN+U, in its magnetic order.", "Electronic permittivity ε∞, with the ions held: 4.93 in the plane of a and b and 4.88 along c, with a mean of 4.91. Well below the gap and above the vibrations, the mean gives a refractive index of 2.216, and the birefringence is 0.012, with the lower index for a field along c.", "Born charges in e, as means over directions: Co +2.26, O −2.26."]}, "run_times": {"this_calculation": ["Our DFT code, HSE06 single point (4 atoms, 64 k-points, spin-polarised): 26 s on 16 vCPUs (Intel Xeon).", "Our DFT code, HSE06 DFPT permittivity and Born charges with their ground state (4 atoms, 64 k-points, 128-point k-mesh for the field's response in a reduced basis, 1,536-point k-mesh for the sum of the electric susceptibility, 48-point k-mesh for the exact exchange in that response, spin-polarised): 12 min on 16 vCPUs (Intel Xeon).", "Together these used 3.3 vCPU-hours."]}}